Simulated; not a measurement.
{"formula": "Pd8GaAl2", "space_group": "Immm", "property": "orbital make-up of the electronic states", "method": {"name": "r²SCAN, with Löwdin's projections of the states", "program": "our DFT code", "known_error": "In our tests on 61 crystals, our DFT code and VASP agreed within 0.05 eV on a centre and 1 point on a share nine times in ten, but another choice of orbitals often changes a share by 10 to 60% of itself, and typically moves a centre by 0.1 eV, or by 0.3 for an early metal's d and 0.7 for a metal's p."}, "notes": ["Our DFT code projects the states on free atoms' orbitals, made orthogonal by Löwdin's method, and our own script averages over energy, so counts and shares are approximate.", "A shell's centre is the mean energy of the middle 80% of its filled states, over all its element's atoms, and its marks are the means around their 10% and 90% points. Its count includes its share of the bonds, so a formally empty shell has one too.", "Energies are from the Fermi level, and states are counted down to −12 eV, or −17 for Ga 4s, Ga 4p and Al 3p. A shell may have gaps between its marks, so its centre is a mean and needn't be a level. Weight in a distant band can pull a mark far out, and the centre too.", "Densities of states are of both spins, and are converged to about 5%, except beside narrow peaks and in dips. Those at the Fermi level are averaged over about 0.1 eV, so beside a steep edge they take in its tail.", "The rest of the states lies in shells that aren't named, such as most elements' outer s, or in no orbital, as between the atoms. Most metals' empty p shells aren't projected on, so their neighbours' counts and shares take in part of that weight."], "values": {"filled_shells": {"Pd 4d": {"electrons_per_atom": 9.4, "centre_eV": -2.87, "lower_mark_eV": -4.8, "upper_mark_eV": -1.0}, "Ga 4s": {"electrons_per_atom": 1.2, "centre_eV": -6.94, "lower_mark_eV": -8.6, "upper_mark_eV": -1.5}, "Ga 4p": {"electrons_per_atom": 2.0, "centre_eV": -3.93, "lower_mark_eV": -6.0, "upper_mark_eV": -1.1}, "Al 3p": {"electrons_per_atom": 2.0, "centre_eV": -3.66, "lower_mark_eV": -5.7, "upper_mark_eV": -0.7}}, "states_at_the_fermi_level_per_eV_per_atom": 0.3, "mean_states_per_eV_per_atom_in_ranges_from_the_fermi_level": {"−1.5 to 0 eV": 1.0, "−0.3 to 0 eV": 0.39, "0 to 0.3 eV": 0.3, "0 to 1.5 eV": 0.28}, "shares_at_the_fermi_level_percent": {"Pd 4d": 53, "Al 3p": 17, "Ga 4p": 7, "Ga 4s": 3, "the rest": 19}, "states_at_the_fermi_level_per_eV_per_atom_of_its_element": {"Pd 4d": 0.22, "Ga 4s": 0.11, "Ga 4p": 0.23, "Al 3p": 0.28}}, "structure": {"cell": {"a": 4.093, "b": 6.946, "c": 11.492}, "sites": [["Pd", "4g", 0, 0.3109, 0], ["Pd", "4i", 0, 0, 0.1415], ["Pd", "8l", 0, 0.2208, 0.3405], ["Ga", "2b", 0, 0.5, 0.5], ["Al", "4j", 0.5, 0, 0.3059]], "relaxed_in": "r²SCAN", "starting_structure": "a calculated one from the Alexandria database"}, "ground_state": {"method": "r²SCAN", "program": "our DFT code", "energy_above_hull_meV_per_atom": 42, "magnetic_order": "none"}, "notes_on_the_results": {"notes": ["Within 1.5 eV of the Fermi level the density of states, per eV and atom and averaged over about 0.1 eV, is highest (1.54) at −1.30 eV. Within 1.5 eV of the Fermi level it is lowest (0.26) at +0.90 eV."]}, "run_times": {"this_property": ["Our DFT code, r²SCAN single point with density of states (11 atoms, 9×9×9 k-mesh, 17×17×17 k-mesh for the density of states): 47 s on 16 vCPUs (AMD EPYC)."]}}